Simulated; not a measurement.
{"formula": "KNbO3", "space_group": "R3m", "property": "spin–orbit splittings at the band edges", "method": {"name": "r²SCAN with spin–orbit coupling", "program": "dft", "known_error": "In our tests on 11 semiconductors with no atom heavier than tellurium, r²SCAN's split-off energies were typically 5% under the measured ones (in Carrier and Wei, arXiv:cond-mat/0403409), while its gaps are usually too narrow, and its spin splittings have had only one test against measurement (Sakano et al., arXiv:1205.3005)."}, "notes": ["The bands, and so the gap, were made self-consistent with spin–orbit coupling, with no atom moved.", "Coordinates of k are in the reciprocal axes of the conventional cell.", "The remaining notes are on the crystal's structure and ground state.", "The gap in r²SCAN is typically 20 to 30% too narrow, by our tests."], "caution": "Some of these results are doubtful; see the notes after them.", "structure": {"cell": {"a": 5.68, "c": 6.985}, "sites": [["K", "3a", 0, 0, 0], ["Nb", "3a", 0, 0, 0.4877], ["O", "9b", 0.1656, 0.8344, 0.3499]], "relaxed_in": "r²SCAN", "starting_structure": "a calculated one from the Materials Project"}, "values": {"r²SCAN_gap_without_the_coupling_eV": 2.74, "r²SCAN_gap_with_the_coupling_eV": 2.71, "valence_top_at": "zone-boundary point k = (0, 0, 1.5)", "conduction_bottom_at": "Γ", "valence_spin_splitting_meV": 0, "valence_spin_splitting_coefficient_α_eV_Å": "under 0.05", "conduction_spin_splitting_meV": 0, "conduction_spin_splitting_coefficient_α_eV_Å": 0.08}, "ground_state": {"method": "r²SCAN", "program": "dft", "energy_above_hull_meV_per_atom": 0, "magnetic_order": "none"}, "notes_on_the_results": {"notes": ["Without the coupling, the valence edge at the zone-boundary point k = (0, 0, 1.5) has three levels within 23 meV. With it, the second pair of levels there lies 20 meV lower than the first, and the third 34 meV lower. The closest fit to one threefold level has a split-off energy of 18 meV. That doesn't count as a value, since unrelated levels can fit so small an energy by chance.", "Without the coupling, the conduction edge at Γ has three levels within 239 meV. With it, the second pair of levels there lies 39 meV higher than the first, and the third 281 meV higher. The closest fit to one threefold level has a split-off energy of 81 meV, with the reverse of the coupling's sign in p orbitals. That doesn't count as a value, since unrelated levels can fit an energy so far under their spread by chance.", "Spins at the valence edge: the band's two branches lie within 1 meV of each other. Near the zone-boundary point k = (0, 0, 1.5) they have no splitting that is linear in k, or one with a coefficient under 0.05 eV Å. The fit gives about 0.023, which is too small to be resolved here.", "Spins at the conduction edge: the band's two branches lie within 1 meV of each other. Near Γ they part by 2αk, with a linear coefficient α of 0.08 eV Å along [0 0 1] and next to nothing across it. The two branches carry next to no spin."]}, "run_times": {"this_property": ["r²SCAN+SOC single point with band energies (5 atoms, 128 k-points, with a search for the band edges over many further k-points): 15 s on 4 vCPUs (AMD EPYC)."]}}